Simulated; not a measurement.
{"film": "Co", "face": "Co(0001)", "precursor": "Co(Me-amd)2", "co_reactants": ["Si2H6"], "abbreviations": {"HMe-amd": "N,N'-dimethylacetamidine, C4H10N2", "Me-amd": "N,N'-dimethylacetamidinate, C4H9N2"}, "about": "A calculated cycle of thermal atomic layer deposition (ALD), in growth on one face of the film itself, so it says nothing of nucleation on another material. Its values are calculated, and use a measurement only where they say so. The precursor and the process may never have been tried, and volatility wasn't calculated. * marks an adsorbed species, (g) a gas and (s) a solid. Formulas show which atoms are joined, and no multiple bonds.", "caveat": "In rev-vdW-DF2's tests of this slab with Cl, CO and an adatom, a finer k-mesh than the energies' moved an energy of adsorption by up to 0.02 eV (1.2%), a wider cell (where the site was the same) by 0.01 eV (0.7%), and more held layers by 0.02 eV (0.9%), where the percentages are of those energies' mean size. r²SCAN+rVV10 makes the clean slab a stronger magnet than rev-vdW-DF2 does (1.80 μB an atom against 1.67), and can stand apart on it: counted from CH₄ and H₂, it puts a C atom 0.67 eV higher, against at most 0.13 on the pure metals without spin.", "series": ["Thermal ALD on Co(0001) with Si2H6, in which the metal's precursor changes", "Thermal ALD on Co(0001) from Co(Me-amd)2, in which the co-reactant changes", "Thermal ALD from Co(Me-amd)2 and Si2H6, in which the film or its face changes"], "conditions": "Co(Me-amd)2 at 10 Pa for 2 s, then Si2H6 at 100 Pa for 10 s, each followed by 5 s in vacuum.", "method": {"slab": "The slab was cut from the crystal at rev-vdW-DF2's lattice (a = 2.478, c = 4.003 Å), and is 6.0 Å thick, with its lowest 50% of atoms held. It's a magnet in rev-vdW-DF2, with up to 1.7 μB on an atom, and the learned potentials that proposed its structures take no spin.", "dft": "Plane-wave PAW DFT in our DFT code. Each adsorbed fragment and each step was calculated alone on a slab about 11 to 14 Å wide. Learned potentials proposed poses and paths, and rev-vdW-DF2 gave the structures and the adsorbates' harmonic vibrations. r²SCAN+rVV10, optB88-vdW and RPBE are single points on those. optB88-vdW is close kin to rev-vdW-DF2, so their agreement shows little. RPBE has no dispersion, and can leave a molecule unbound on those structures, which acts as a false barrier to its landing, so its kinetics means little for bulky precursors.", "network": "The steps were listed by rule: the loss of each ligand, the scissions of small fragments, chosen transfers of H and of ligands, and the ways to volatile products. A step outside that list may be faster. A metal complex or silane that any of our cycles doses is taken only in the pose in which it lands, even where a step makes it on the face. Some have a form that is lower by 0.2 to about 2 eV, so such a step can be far too slow. A larger ligand breaks down only by the one or two routes that a rough search with the learned potential PET-MAD found easiest, and takes H in one order. That choice matters: for one Ru precursor, adding other cycles' carbon fragments cut the growth 7 to 600 times, and the precursor's own deposition thousands of times.", "rates": "Harmonic transition-state theory, on the adsorbates' own modes less a saddle's lowest, with those under 50 cm⁻¹ raised to that, and ideal gases with their full entropy. There's no tunnelling, and equivalent paths count once. Diffusion and a molecule's landing in its adsorbed state are assumed to have no barrier. An atom joins or leaves a solid, with no barrier, as a bare adatom. On a flat face a lone one usually lies well above the solid, so the last ligand may leave more easily at a real step or island. A metal atom can also do so with one of the face's O, as at a kink, and in a further run with one halogen. Either can give etching, which may or may not be real. Where DFT's layers of a compound film's own elements, or of Al or Zn, gather into islands, atoms also pass straight between those and the solids, which can speed etching as well as growth, though a step's values are a lone adatom's. Other atoms first have to leave theirs.", "simulation": "Our own mean-field rate equations, with 15 sites a nm² and nothing fitted to measurements, ran from the clean face for up to 100 cycles. Residues can go on building up for thousands, so even a growth that isn't marked as still changing may later fall, or stop. By-products never return, one with a metal, Si or B but no C or H leaves no faster than its vapour pressure in that functional allows (where it isn't also a reactant, and the calculated solids and 100 Pa of O2 can make it up; RPBE's is often many powers of ten above the others', and can give false etching), and the face keeps its structure. In a cycle, residues stay on top and block the face, and a solid that their chemical potentials favour is only noted. The precursor was also run by itself, on the steps that all its cycles on this face share, and once more with its metal's carbides, nitrides, oxides and phosphides free to grow and one atomic layer of the film within reach. Any carbon of its own can also become graphite, with no barrier, in a third such run, and in no other. In those three its own O, and its N except on a nitride, are crowded as its other fragments are. No other solid has a surface of its own, so the model can miss the growth of an oxide that ends a real window. The cycles ended sooner only where they repeated exactly, or were very slow to integrate. Any others are marked as still changing if their deposit varied by over 5% plus 0.005 atoms a nm² in the last 30, unless they swing. A swing's mean can depend on the time steps. Si or B that nothing takes up stays adsorbed, so its dose limits itself by assumption. Bare foreign adatoms that are under 1e-20 a site name no solid, unless the face also holds islands of them, or bare carbon chains.", "crowding": "A fragment's binding weakens as in DFT's layers of it, or of one with the same two or more atoms other than H, and steeply beyond the densest, which a small cell can make too sharp for a large ligand. Any other, and NH3, is raised by the layer's spreading pressure times its van der Waals footprint, and if it's volatile by at most its binding. Any attraction in DFT's layers is left out, unless single atoms gather into islands. A gas with a calculated vapour pressure counts as volatile above 1e-4 Pa, a sharp switch that can itself start or stop the growth. Only this cycle's own layers lend their curves, so another cycle on this face may crowd the same fragment differently. A molecule that may lie on top of the layer takes almost no room, so one that evaporates slowly can pile up past a layer. A metal complex's saddle is raised as its reactants are, and any other by the mean of its two sides. There are no hydrogen bonds between unlike species, so NH3 and H2O are hindered too much. In 5678 of our rev-vdW-DF2 calculations of a fragment or a saddle in a layer of another, made after this rule was chosen, the mean rise was 0.52 eV, and 0.80 eV by this rule, whose mean error was 0.50 eV (77% of the rises' mean size). 40% of those layers were of O, CO, Cl or F, and 75% on pure metals. A full layer can jam, since a step's products need their whole size in it, which can give a false lack of growth. Growth can be very sensitive to those sizes: making one residue 7% smaller cut one cycle's a hundredfold, and giving fragments that differ only in H their own sizes, in place of one, moved some onsets by over 200 K, in several functionals alike. The model also assumes that H crowds only H, that bare metal atoms crowd only each other, that a co-reactant's own O, N, halogen, Si, B, Al or Zn species crowd only each other (but for O beside a halide or oxide precursor), and that all the rest crowd each other. In DFT's layers those groups do crowd each other. The assumption stands in for a real layer's defects and for reactions on top of it, so the groups' amounts can add up to more than a real face holds. One further run has a single group. Where a layer was calculated in two cells, and its lone fragment binds more strongly in the wider one than in the narrower, that gain is left out, as is any smaller repulsion."}, "checks_against_measurements": ["This model missed our pass mark against published processes (70% of each outcome right, and temperatures within 50 K, better than guessing their median and 75% in order). So did an earlier version, whose cases guided its changes. It ran at its own doses, on flat faces, and is fitted to no case, but wasn't built blind to any. Growth counted, self-limited or not, at any temperature that the paper tried, unless one foreign solid stayed favoured. The figures are rev-vdW-DF2's. Its new cases are too few for a pass. Of 6 processes that grew the metal, it grew it in 3, but all of those are just old cases with one more dose. In 6 that grew an oxide or a nitride, it grew no metal, but nothing else either. For 7 precursors, its temperatures of decomposition were a mean 219 K from the published ones (42% of the absolute temperature; +162 K with its sign), or 120 K (23%; +40 K) if their carbon can become graphite, against 85 K for guessing their median. Many of the published ones are only upper bounds, and one is disputed. On the old cases, which are no test of the changes, it grew the metal in 19 of the 24 that did (RPBE in 4, and rev-vdW-DF2 in 2 if every adsorbate crowds every other), and wrongly in 3 of the 11 that didn't. It was off by 78 K (16%; +58 K) in 18 lowest reported temperatures of growth, against 47 K for guessing, and by 267 K (50%; +255 K) in 8 of decomposition, or 126 K (24%; +37 K) with graphite, against 86 K. Temperatures outside 50 to 650 °C count as those ends, and without graphite 9 of the 15 precursors didn't decompose below 650 °C. Most of the processes that grew the metal burn the ligands of Ru, Rh or Ir, and none confirms the model's growth from a chloride, or of a silicide or an aluminide.", "The model also missed our pass mark on published processes for Co, Cu, Ni, Pt, W and four nitrides, with no silicide or aluminide among them. They were listed beforehand, but the model was then changed after runs on closely related cycles, and a few weren't calculated. In rev-vdW-DF2 it grew the metal in 13 of 15 that did (7 if every adsorbate crowds every other, and 4 in RPBE), though two of those were only a Cu precursor's own decomposition. The count stayed at 13 until more of nitrogen's steps were added, which made it 14, but that came after these results had been seen, so the gain is no test. It grew the metal in just 2 of 12 more that had been set aside as poorer tests. It grew a conducting nitride in 2 of 10 that did, and only from 450 °C. Of 28 that gave an oxide, another nitride or nothing, it wrongly grew the conductor in 11 (4 with that crowding), and nothing in 14. With O₂ or O₃ as the only co-reactant, all 12 processes of Co, Cu, Ni and W really gave oxides, but it gave the metal in 7. It was off by a mean 122 K (23% of the absolute temperature; +89 K with its sign) in 11 lowest reported temperatures of growth, most of all on the nitrides, against 79 K for guessing their median. In 11 temperatures of decomposition, many only bounds and none on Cu or Ni, it was off by 264 K (51%; +264 K), or 135 K (26%; +84 K) with graphite, against 66 K. Those figures count as 650 °C the 2 that didn't grow below that, and the 7 that didn't decompose (1 with graphite).", "Against the tabulated enthalpies of 26 whole reactions of 12 precursors (halides, carbonyls and RuO₄), for each molecule of precursor, the mean absolute error was 1.57 eV (47% of the mean size) in rev-vdW-DF2, 1.59 (47%) in r²SCAN+rVV10, 1.94 (57%) in optB88-vdW and 1.76 (52%) in RPBE. Every one was too far uphill in every method, so the methods' spread doesn't show this error. VASP repeated three of them in all but RPBE, and was a further 0.05 to 0.36 eV uphill (2% to 13% of the error). In rev-vdW-DF2, 93 differences between them of over 0.3 eV (5.1 on average) were 15% off, and 95% had the right sign. So rev-vdW-DF2 missed our pass mark (0.5 eV and 15%). For 3 that burn two precursors' ligands, the mean absolute error was 5.53 eV (8.9% of the mean size) in rev-vdW-DF2, 4.46 (7.1%) in r²SCAN+rVV10, 5.67 (9.1%) in optB88-vdW and 4.88 (7.8%) in RPBE. So rev-vdW-DF2 missed our pass mark (the same).", "Against 15 barriers of small molecules on Ru, Rh, Ir and NiAl, derived from measurements (three are those of functionals that match molecular beams, one of them RPBE), the mean absolute error was 0.41 eV (46% of the mean size) in rev-vdW-DF2, 0.50 (55%) in r²SCAN+rVV10, 0.35 (39%) in optB88-vdW and 0.16 (18%) in RPBE. On average rev-vdW-DF2 put the 7 from the gas 0.56 eV (77%) too low, the 5 splittings on the surface 0.29 eV (31%) too low and the 3 recombinations 0.28 eV (22%) too high. In rev-vdW-DF2, 29 differences between them of over 0.2 eV (0.87 on average) were 58% off, and 86% had the right sign. So rev-vdW-DF2 missed our pass mark (0.2 eV and 25%, with differences under 50% off and 85% right in sign). RPBE met it. Trends between faces are barely tested. No measured case had a halogen, a precursor or a large ligand, or was on Mo or a silicide.", "Against 9 binding energies of H, O and small molecules on Ru, Rh and Ir, derived from measurements, the mean absolute error was 0.33 eV (29% of the mean size) in rev-vdW-DF2, 0.49 (43%) in r²SCAN+rVV10, 0.33 (29%) in optB88-vdW and 0.29 (25%) in RPBE. In rev-vdW-DF2, all of them were too strong. RPBE's error is mostly that of NH₃ and two alkanes, which it binds too weakly or not at all. In rev-vdW-DF2, 7 differences between them of over 0.2 eV (0.61 on average) were 25% off, and 100% had the right sign. So rev-vdW-DF2 missed our pass mark (0.2 eV and 25%, with differences under 50% off and 85% right in sign). Trends between faces are barely tested. No measured case had a halogen, a precursor or a large ligand, or was on Mo or a compound."], "this_network": {"fragments": 73, "steps": {"with a saddle": 96, "with no saddle on their lowest proposed path": 4, "with an estimated top": 5, "dropped, since a fragment of theirs falls apart by itself": 5, "left out for want of a value": 3}, "layers": 15, "left_out": ["cyclo[C(CH3)N(CH3)SiHN(CH3)]* → cyclo[C(CH3)N(CH3)SiN(CH3)]* + H*", "CH3NH2* → CH3* + NH2*", "SiH2N(C(CH3)(NCH3))(CH3)* → Me-amd* + SiH2*"]}, "how_steps_are_given": "Each functional's list is the reaction energy and the barrier (electronic, in eV), and log10 of the rate constant per second at 200, 300 and 400 °C. All are for the bare face, and count from reactants that lie apart, so crowding changes them. A rate is the constant times each reactant's coverage, and a landing's is for one site at its dose's pressure. The bonds and the prefactor are rev-vdW-DF2's, and the prefactor goes with the electronic barrier at 300 °C. The lists of fastest steps rank only scissions, chosen transfers and desorption, and not additions or most other reverse steps, which may be faster.", "cycle": {"simulation": "rev-vdW-DF2's at 400 °C", "outcome": "no growth of Co, with solid C favoured", "route": "A closed route for one unit of film, which doesn't run at any useful rate. It's pieced together from the commonest steps in any of that simulation's cycles, with a preference for taking up a co-reactant and for ordinary by-products.", "net": {"reaction": "Co(Me-amd)2(g) + 5/7 Si2H6(g) → Co(s) + 10/7 [CH3][N]1[SiH]2[N]([CH3])[C]12[CH3](g) + 8/7 CH2NH(g) + 8/7 CH4(g)", "electronic energy, and free energy at 200, 300 and 400 °C with each gas at 1 bar, in eV": {"rev-vdW-DF2": [-0.3, -1.62, -1.9, -2.18], "r²SCAN+rVV10": [0.02, -1.3, -1.59, -1.86], "optB88-vdW": [-0.19, -1.51, -1.79, -2.06], "RPBE": [-0.53, -1.85, -2.13, -2.4]}, "agreement": "The functionals agree on the sign at 300 °C, where they differ by up to 0.54 eV, or 29% of its mean size.", "by_other_methods": {"about": "Enthalpy at 298 K, partly from measurement. The gases and the solid's free atoms are in each method, in Gaussians, with rev-vdW-DF2's vibrations. The atoms condense by their elements' measured enthalpies of sublimation (CRC Handbook, 2000), and a compound forms from its elements in rev-vdW-DF2. It has no spin–orbit coupling, whose lowering of a heavy atom would put deposition further downhill. No rate or simulation uses it. Against the tabulated enthalpies of 12 reductions of gaseous halides and oxides by H₂, the mean absolute error was 0.46 eV (20% of the mean size) in ωB97M-V, 0.55 (23%) in ωB97M(2) and 0.35 (15%) in CCSD(T). So ωB97M-V missed our pass mark (0.5 eV and 15%). On the 26 reactions by which the slabs' methods were checked, the mean absolute error was 0.72 eV (21% of the mean size) in ωB97M-V, 0.85 (25%) in ωB97M(2) and 0.32 (9.4%) in CCSD(T). On the 3 that burn ligands, the mean absolute error was 1.68 eV (2.7% of the mean size) in ωB97M-V, 1.68 (2.7%) in ωB97M(2) and 0.32 (2.1%) in CCSD(T) (on the 1 that gave a value). No scored case had Rh or Ir. The double hybrid ωB97M(2) can break down on Ni and Co complexes: it gives 4.0 eV for Ni(CO)4 → Ni + 4 CO, over twice CCSD(T)'s 1.9. No scored case had Co.", "enthalpy_at_25_°C_eV": {"ωB97M-V": -0.26, "ωB97M(2)": 0.03}}}, "doses": [{"dose": "Co(Me-amd)2", "sum": "Co(Me-amd)2(g) + 10/7 Si* → Co(s) + 10/7 [CH3][N]1[SiH]2[N]([CH3])[C]12[CH3](g) + 8/7 CH2NH(g) + 1/14 CH4(g) + 15/14 C*", "steps": [{"step": "Co(Me-amd)2(g) → Co(Me-amd)2*", "rev-vdW-DF2": [-3.46, 0.0, 3.7, 3.7, 3.7], "r²SCAN+rVV10": [-3.56, 0.0, 3.7, 3.7, 3.7], "optB88-vdW": [-3.42, 0.0, 3.7, 3.7, 3.7], "RPBE": [0.11, 0.11, -9.7, -9.4, -9.1]}, {"step": "Co(Me-amd)2* → Co(CH3NC(CH3)NCH2)(Me-amd)* + H*", "times": "4/7", "rev-vdW-DF2": [-0.06, 0.66, 7.4, 8.3, 9.0], "r²SCAN+rVV10": [0.13, 0.83, 5.5, 6.8, 7.7], "optB88-vdW": [0.06, 0.78, 6.1, 7.3, 8.1], "RPBE": [0.32, 1.0, 3.8, 5.4, 6.5], "bonds_at_the_saddle": "C–H 1.49 Å", "log10_prefactor": 14.2}, {"step": "Co(CH3NC(CH3)NCH2)(Me-amd)* → Co(Me-amd)* + CH3NC(CH3)NCH2*", "times": "4/7", "rev-vdW-DF2": [0.12, 0.94, 4.4, 6.2, 7.4], "r²SCAN+rVV10": [-0.26, 0.5, 9.1, 10.0, 10.7], "optB88-vdW": [0.0, 0.89, 4.9, 6.6, 7.7], "RPBE": [-0.83, 0.72, 6.8, 8.1, 9.1], "bonds_at_the_saddle": "Co–N 3.36 Å", "log10_prefactor": 14.4}, {"step": "Co(Me-amd)2* → Co(Me-amd)* + Me-amd*", "times": "3/7", "rev-vdW-DF2": [0.13, 1.0, 4.1, 5.9, 7.2], "r²SCAN+rVV10": [-0.25, 7.6, 8.8, 9.6], "optB88-vdW": [0.07, 0.94, 4.6, 6.4, 7.6], "RPBE": [-0.59, 0.7, 7.3, 8.5, 9.4], "bonds_at_the_saddle": "Co–N 2.70 Å", "log10_prefactor": 14.7}, {"step": "Co(Me-amd)* → Co* + Me-amd*", "rev-vdW-DF2": [0.01, 0.22, 10.8, 11.1, 11.4], "r²SCAN+rVV10": [-0.04, 0.31, 9.8, 10.4, 10.8], "optB88-vdW": [0.03, 0.2, 11.0, 11.3, 11.6], "RPBE": [0.01, 0.17, 11.2, 11.5, 11.7], "bonds_at_the_saddle": "Co–N 2.85 Å", "log10_prefactor": 13.1}, {"step": "CH3NC(CH3)NCH2* → CH3NC(CH3)NCH* + H*", "times": "4/7", "rev-vdW-DF2": [-0.24, 0.3, 11.1, 11.5, 11.8], "r²SCAN+rVV10": [-0.26, 0.26, 11.6, 11.9, 12.1], "optB88-vdW": [-0.15, 0.42, 9.9, 10.5, 10.9], "RPBE": [-0.13, 0.43, 9.8, 10.4, 10.8], "bonds_at_the_saddle": "C–H 1.58 Å", "log10_prefactor": 14.2}, {"step": "CH3NC(CH3)NCH* → CH3NC(CH3)NC* + H*", "times": "4/7", "rev-vdW-DF2": [-0.18, 1.0, 3.0, 4.6, 5.7], "r²SCAN+rVV10": [-0.09, 1.31, -0.3, 1.9, 3.4], "optB88-vdW": [-0.19, 1.11, 1.9, 3.7, 4.9], "RPBE": [-0.34, 1.42, -1.4, 0.9, 2.6], "bonds_at_the_saddle": "C–H 1.62 Å", "log10_prefactor": 13.4}, {"step": "CH3NC(CH3)NC* → CH2NC(CH3)NC* + H*", "times": "4/7", "rev-vdW-DF2": [0.01, 0.74, 5.8, 7.0, 7.8], "r²SCAN+rVV10": [-0.23, 0.78, 5.4, 6.6, 7.5], "optB88-vdW": [0.17, 0.86, 4.5, 5.9, 6.8], "RPBE": [0.43, 0.99, 3.1, 4.7, 5.8], "bonds_at_the_saddle": "C–H 1.54 Å", "log10_prefactor": 13.5}, {"step": "CH2NC(CH3)NC* → CHNC(CH3)NC* + H*", "times": "4/7", "rev-vdW-DF2": [-0.24, 0.38, 10.2, 10.7, 11.1], "r²SCAN+rVV10": [0.02, 0.54, 8.5, 9.3, 9.9], "optB88-vdW": [-0.21, 0.42, 9.7, 10.3, 10.8], "RPBE": [-0.25, 0.46, 9.3, 10.0, 10.5], "bonds_at_the_saddle": "C–H 1.59 Å", "log10_prefactor": 14.0}, {"step": "CHNC(CH3)NC* → CNC(CH3)NC* + H*", "times": "4/7", "rev-vdW-DF2": [-0.55, 0.23, 12.5, 12.8, 13.0], "r²SCAN+rVV10": [-0.6, 0.12, 13.0, 13.1, 13.1], "optB88-vdW": [-0.53, 0.27, 12.1, 12.4, 12.7], "RPBE": [-0.7, 0.07, 13.0, 13.1, 13.1], "bonds_at_the_saddle": "C–H 1.39 Å", "log10_prefactor": 14.8}, {"step": "CNC(CH3)NC* → CNC(CH2)NC* + H*", "times": "4/7", "rev-vdW-DF2": [0.61, 1.38, -1.5, 0.8, 2.4], "r²SCAN+rVV10": [0.6, 1.53, -3.1, -0.5, 1.3], "optB88-vdW": [0.64, 1.55, -3.3, -0.7, 1.1], "RPBE": [0.74, 2.1, -9.2, -5.5, -3.0], "bonds_at_the_saddle": "C–H 1.53 Å", "log10_prefactor": 13.0}, {"step": "CNC(CH2)NC* → CH2CNC* + CN*", "times": "4/7", "rev-vdW-DF2": [0.28, 1.16, 0.7, 2.7, 4.1], "r²SCAN+rVV10": [0.17, 1.3, -0.8, 1.5, 3.1], "optB88-vdW": [0.38, 1.28, -0.6, 1.7, 3.2], "RPBE": [0.86, 1.76, -5.8, -2.6, -0.4], "bonds_at_the_saddle": "N–C 1.98 Å", "log10_prefactor": 12.9}, {"step": "CH2CNC* → CH2C* + CN*", "times": "4/7", "rev-vdW-DF2": [-0.82, 0.32, 10.4, 11.0, 11.4], "r²SCAN+rVV10": [-1.02, 0.19, 11.8, 12.2, 12.4], "optB88-vdW": [-0.85, 0.3, 10.6, 11.2, 11.6], "RPBE": [-0.83, 0.27, 11.0, 11.5, 11.8], "bonds_at_the_saddle": "N–C 1.78 Å", "log10_prefactor": 13.9}, {"step": "CH2C* → CHC* + H*", "times": "4/7", "rev-vdW-DF2": [-0.21, 0.66, 7.3, 8.3, 8.9], "r²SCAN+rVV10": [-0.42, 0.54, 8.5, 9.3, 9.8], "optB88-vdW": [-0.1, 0.79, 5.9, 7.1, 8.0], "RPBE": [-0.03, 0.85, 5.3, 6.6, 7.5], "bonds_at_the_saddle": "C–H 1.37 Å", "log10_prefactor": 14.0}, {"step": "CHC* → C2* + H*", "times": "4/7", "rev-vdW-DF2": [0.48, 1.22, 1.7, 3.8, 5.3], "r²SCAN+rVV10": [0.34, 1.28, 1.1, 3.3, 4.9], "optB88-vdW": [0.49, 1.25, 1.4, 3.5, 5.1], "RPBE": [0.53, 1.31, 0.8, 3.1, 4.7], "bonds_at_the_saddle": "C–H 1.69 Å", "log10_prefactor": 14.6}, {"step": "C2* → 2 C*", "times": "4/7", "rev-vdW-DF2": [0.29, 1.45, -2.0, 0.7, 2.5], "r²SCAN+rVV10": [1.29, 2.15, -9.4, -5.5, -2.7], "optB88-vdW": [0.31, 1.49, -2.4, 0.3, 2.2], "RPBE": [0.58, 1.64, -4.0, -1.0, 1.1], "bonds_at_the_saddle": "C–C 1.90 Å", "log10_prefactor": 13.4}, {"step": "Co* → Co(s)", "reaction_energy_eV": {"rev-vdW-DF2": -1.03, "r²SCAN+rVV10": -0.95, "optB88-vdW": -0.98, "RPBE": -0.94}}, {"step": "CN* + H* → CNH*", "times": "8/7", "rev-vdW-DF2": [0.43, 1.17, 1.7, 3.8, 5.3], "r²SCAN+rVV10": [0.73, 1.26, 0.7, 3.0, 4.6], "optB88-vdW": [0.37, 1.17, 1.6, 3.8, 5.3], "RPBE": [0.18, 1.07, 2.8, 4.7, 6.1], "bonds_at_the_saddle": "N–H 1.36 Å", "log10_prefactor": 14.1}, {"step": "CNH* + H* → CHNH*", "times": "8/7", "rev-vdW-DF2": [-0.11, 0.7, 4.8, 6.1, 7.1], "r²SCAN+rVV10": [-0.29, 0.8, 3.7, 5.2, 6.3], "optB88-vdW": [-0.06, 0.73, 4.4, 5.8, 6.8], "RPBE": [0.1, 0.82, 3.5, 5.0, 6.1], "bonds_at_the_saddle": "C–H 1.51 Å", "log10_prefactor": 12.3}, {"step": "CHNH* + H* → CH2NH*", "times": "8/7", "rev-vdW-DF2": [0.31, 0.54, 7.0, 8.1, 8.8], "r²SCAN+rVV10": [0.37, 0.68, 5.6, 6.9, 7.8], "optB88-vdW": [0.26, 0.52, 7.2, 8.3, 9.0], "RPBE": [0.19, 0.48, 7.7, 8.6, 9.3], "bonds_at_the_saddle": "C–H 1.54 Å", "log10_prefactor": 12.8}, {"step": "CH2NH* → CH2NH(g)", "times": "8/7", "rev-vdW-DF2": [1.53, 1.53, 1.7, 4.4, 6.3], "r²SCAN+rVV10": [1.7, 1.7, -0.2, 2.9, 5.0], "optB88-vdW": [1.41, 1.41, 3.0, 5.5, 7.2], "RPBE": [0.56, 0.56, 12.0, 12.9, 13.1], "log10_prefactor": 17.9}, {"step": "Si* + H* → SiH*", "times": "10/7", "rev-vdW-DF2": [0.16, 6.2, 7.5, 8.4], "r²SCAN+rVV10": [0.1, 0.6, 7.0, 8.1, 8.9], "optB88-vdW": [0.11, 0.63, 6.7, 7.9, 8.7], "RPBE": [-0.01, 0.54, 7.7, 8.7, 9.4], "bonds_at_the_saddle": "Si–H 1.54 Å", "log10_prefactor": 13.4}, {"step": "SiH* + 2 H* → SiH3*, with no saddle by assumption", "times": "10/7", "note": "Many starts of SiH3* fell apart as they relaxed on the learned potential PET-MAD, so the simulation lets it split and rejoin with no saddle, beside any path that has one. DFT didn't test that.", "reaction_energy_eV": {"rev-vdW-DF2": 0.42, "r²SCAN+rVV10": 0.36, "optB88-vdW": 0.41, "RPBE": 0.39}}, {"step": "Me-amd* + SiH3* → [CH3][N]1[SiH]2[N]([CH3])[C]12[CH3]* + 2 H*", "times": "10/7", "note": "Its top isn't a converged saddle, but is held where a learned potential's was. No minimum was found for SiH3N(C(CH3)(NCH3))(CH3)*, whose pieces stand for it.", "rev-vdW-DF2": [-0.62, 2.48, -12.5, -7.8, -4.4], "r²SCAN+rVV10": [-0.64, 2.6, -13.8, -8.8, -5.3], "optB88-vdW": [-0.58, 2.2, -9.5, -5.3, -2.3], "RPBE": [-1.27, 1.22, 0.9, 3.3, 5.0], "log10_prefactor": 14.0}, {"step": "[CH3][N]1[SiH]2[N]([CH3])[C]12[CH3]* → [CH3][N]1[SiH]2[N]([CH3])[C]12[CH3](g)", "times": "10/7", "rev-vdW-DF2": [3.42, 3.42, -18.1, -11.9, -7.6], "r²SCAN+rVV10": [3.7, 3.7, -21.2, -14.5, -9.8], "optB88-vdW": [3.33, 3.33, -17.3, -11.2, -7.0], "RPBE": [2.28, 2.28, -6.0, -2.0, 0.9], "log10_prefactor": 18.1}, {"step": "C* + H* → CH*", "times": "1/14", "rev-vdW-DF2": [-0.28, 0.75, 5.6, 7.0, 8.0], "r²SCAN+rVV10": [-0.4, 0.82, 4.9, 6.4, 7.5], "optB88-vdW": [-0.33, 0.76, 5.5, 7.0, 8.0], "RPBE": [-0.44, 0.75, 5.6, 7.0, 8.0], "bonds_at_the_saddle": "C–H 1.66 Å", "log10_prefactor": 13.7}, {"step": "CH* + H* → CH2*", "times": "1/14", "rev-vdW-DF2": [0.38, 0.57, 7.3, 8.4, 9.1], "r²SCAN+rVV10": [0.24, 0.61, 6.9, 8.0, 8.8], "optB88-vdW": [0.37, 0.59, 7.1, 8.2, 9.0], "RPBE": [0.31, 0.56, 7.4, 8.4, 9.2], "bonds_at_the_saddle": "C–H 1.58 Å", "log10_prefactor": 13.4}, {"step": "CH2* + H* → CH3*", "times": "1/14", "rev-vdW-DF2": [-0.1, 0.55, 7.5, 8.6, 9.4], "r²SCAN+rVV10": [-0.29, 0.56, 7.5, 8.6, 9.3], "optB88-vdW": [-0.14, 0.55, 7.5, 8.6, 9.4], "RPBE": [-0.22, 0.55, 7.6, 8.7, 9.4], "bonds_at_the_saddle": "C–H 1.71 Å", "log10_prefactor": 13.5}, {"step": "CH3* + H* → CH4*", "times": "1/14", "rev-vdW-DF2": [0.22, 1.1, 2.5, 4.6, 6.1], "r²SCAN+rVV10": [0.35, 1.29, 0.4, 2.9, 4.7], "optB88-vdW": [0.06, 1.04, 3.2, 5.2, 6.6], "RPBE": [-0.34, 0.93, 4.4, 6.2, 7.5], "bonds_at_the_saddle": "C–H 1.57 Å", "log10_prefactor": 14.3}, {"step": "CH4* → CH4(g)", "times": "1/14", "rev-vdW-DF2": [0.13, 0.13, 11.5, 11.5, 11.5], "r²SCAN+rVV10": [0.16, 0.16, 11.1, 11.2, 11.2], "optB88-vdW": [0.17, 0.17, 11.0, 11.1, 11.2], "RPBE": [-0.06, 0.0, 13.0, 13.1, 12.9], "log10_prefactor": 12.6}]}, {"dose": "Si2H6", "sum": "5/7 Si2H6(g) + 15/14 C* → 15/14 CH4(g) + 10/7 Si*", "steps": [{"step": "Si2H6(g) → 2 SiH2* + 2 H*", "times": "5/7", "note": "No minimum was found for Si2H6*, whose pieces stand for it.", "rev-vdW-DF2": [-3.87, 0.0, 5.0, 5.0, 4.9], "r²SCAN+rVV10": [-3.79, 0.0, 5.0, 5.0, 4.9], "optB88-vdW": [-3.47, 0.0, 5.0, 5.0, 4.9], "RPBE": [-2.35, 0.0, 5.0, 5.0, 4.9]}, {"step": "SiH2* → SiH* + H*", "times": "10/7", "note": "Its lowest proposed path had no saddle. Any further barrier is the height of a pose on that path over the lowest one.", "rev-vdW-DF2": [-0.21, 0.48, 8.5, 9.5, 10.2], "r²SCAN+rVV10": [-0.18, 0.41, 9.2, 10.1, 10.7], "optB88-vdW": [-0.21, 0.4, 9.3, 10.2, 10.8], "RPBE": [-0.21, 0.33, 10.1, 10.8, 11.3], "log10_prefactor": 13.7}, {"step": "SiH* → Si* + H*", "times": "10/7", "rev-vdW-DF2": [-0.16, 7.9, 8.8, 9.5], "r²SCAN+rVV10": [-0.1, 0.5, 8.0, 8.9, 9.6], "optB88-vdW": [-0.11, 7.9, 8.8, 9.5], "RPBE": [0.01, 0.55, 7.5, 8.5, 9.2], "bonds_at_the_saddle": "Si–H 1.54 Å", "log10_prefactor": 13.3}, {"step": "C* + H* → CH*", "times": "15/14", "values": "as above"}, {"step": "CH* + H* → CH2*", "times": "15/14", "values": "as above"}, {"step": "CH2* + H* → CH3*", "times": "15/14", "values": "as above"}, {"step": "CH3* + H* → CH4*", "times": "15/14", "values": "as above"}, {"step": "CH4* → CH4(g)", "times": "15/14", "values": "as above"}]}]}, "competing_reactions": {"fastest_steps_of_each_reactant_and_ligand": {"Co(Me-amd)2*": [{"step": "Co(Me-amd)2* → Co(CH3NC(CH3)NCH2)(Me-amd)* + H*", "values": "as above"}, {"step": "Co(Me-amd)2* → Co(Me-amd)* + Me-amd*", "values": "as above"}, {"step": "Co(Me-amd)2* + H* → Co(Me-amd)* + HMe-amd*", "rev-vdW-DF2": [0.54, 1.95, -5.2, -1.6, 0.9], "r²SCAN+rVV10": [0.25, 1.79, -3.4, -0.2, 2.1], "optB88-vdW": [0.5, 1.93, -4.9, -1.4, 1.1], "RPBE": [-0.04, 1.48, -0.2, 2.5, 4.4], "bonds_at_the_saddle": "Co–N 3.67 Å, N–H 1.38 Å", "log10_prefactor": 15.6}, {"step": "Co(Me-amd)2* → Co(Me-amd)2(g)", "rev-vdW-DF2": [3.46, 3.46, -11.6, -5.3, -0.8], "r²SCAN+rVV10": [3.56, 3.56, -12.6, -6.1, -1.6], "optB88-vdW": [3.42, 3.42, -11.2, -4.9, -0.5], "RPBE": [-0.11, 0.0, 13.0, 13.1, 13.1], "log10_prefactor": 25.2}], "Me-amd*": [{"step": "Me-amd* → CH3NC(CH3)NCH2* + H*", "rev-vdW-DF2": [-0.08, 0.61, 8.0, 8.9, 9.5], "r²SCAN+rVV10": [0.13, 0.75, 6.4, 7.6, 8.4], "optB88-vdW": [-0.01, 0.71, 6.9, 8.0, 8.8], "RPBE": [0.08, 0.76, 6.4, 7.5, 8.4], "bonds_at_the_saddle": "C–H 1.53 Å", "log10_prefactor": 14.2}]}, "the_precursor_alone": {"about": "One dose and purge of the precursor on the clean face at 400 °C, in rev-vdW-DF2's simulation.", "gases_given_off_less_taken_up_per_nm2": {"H2(g)": 25, "HCN(g)": 14, "Co(Me-amd)2(g)": -3.5}, "left_on_each_nm2": {"C*": 14, "C2*": 0.052}, "one_of_its_routes": "Co(Me-amd)2(g) → Co(s) + 4 HCN(g) + 7 H2(g) + 4 C*", "steps": [{"step": "Co(Me-amd)2(g) → Co(Me-amd)2*", "values": "as above"}, {"step": "Co(Me-amd)2* → Co(CH3NC(CH3)NCH2)(Me-amd)* + H*", "values": "as above"}, {"step": "Co(CH3NC(CH3)NCH2)(Me-amd)* → Co(Me-amd)* + CH3NC(CH3)NCH2*", "values": "as above"}, {"step": "Co(Me-amd)* → Co* + Me-amd*", "values": "as above"}, {"step": "Me-amd* → CH3NC(CH3)NCH2* + H*", "values": "as above"}, {"step": "CH3NC(CH3)NCH2* → CH3NC(CH3)NCH* + H*", "times": "2", "values": "as above"}, {"step": "CH3NC(CH3)NCH* → CH3NC(CH3)NC* + H*", "times": "2", "values": "as above"}, {"step": "CH3NC(CH3)NC* → CH2NC(CH3)NC* + H*", "times": "2", "values": "as above"}, {"step": "CH2NC(CH3)NC* → CHNC(CH3)NC* + H*", "times": "2", "values": "as above"}, {"step": "CHNC(CH3)NC* → CNC(CH3)NC* + H*", "times": "2", "values": "as above"}, {"step": "CNC(CH3)NC* → CNC(CH2)NC* + H*", "times": "2", "values": "as above"}, {"step": "CNC(CH2)NC* → CH2CNC* + CN*", "times": "2", "values": "as above"}, {"step": "CH2CNC* → CH2C* + CN*", "times": "2", "values": "as above"}, {"step": "CH2C* → CHC* + H*", "times": "2", "values": "as above"}, {"step": "CHC* → CH* + C*", "times": "2", "rev-vdW-DF2": [0.49, 1.36, -1.0, 1.4, 3.2], "r²SCAN+rVV10": [1.23, 1.84, -6.2, -2.9, -0.5], "optB88-vdW": [0.47, 1.36, -1.1, 1.3, 3.1], "RPBE": [0.66, 1.48, -2.4, 0.3, 2.2], "bonds_at_the_saddle": "C–C 1.91 Å", "log10_prefactor": 13.3}, {"step": "CH* → C* + H*", "times": "2", "rev-vdW-DF2": [0.28, 1.03, 3.3, 5.1, 6.3], "r²SCAN+rVV10": [0.4, 1.22, 1.3, 3.4, 4.9], "optB88-vdW": [0.33, 1.09, 2.7, 4.5, 5.9], "RPBE": [0.44, 1.2, 1.6, 3.6, 5.1], "bonds_at_the_saddle": "C–H 1.66 Å", "log10_prefactor": 14.2}, {"step": "CN* + H* → HCN*", "times": "4", "rev-vdW-DF2": [-0.03, 0.89, 4.2, 5.9, 7.0], "r²SCAN+rVV10": [0.04, 1.07, 2.4, 4.3, 5.7], "optB88-vdW": [-0.03, 0.91, 4.0, 5.7, 6.9], "RPBE": [-0.04, 0.91, 4.0, 5.7, 6.9], "bonds_at_the_saddle": "C–H 1.60 Å", "log10_prefactor": 13.7}, {"step": "HCN* → HCN(g)", "times": "4", "rev-vdW-DF2": [1.91, 1.91, -3.1, 0.4, 2.8], "r²SCAN+rVV10": [2.08, 2.08, -4.9, -1.1, 1.5], "optB88-vdW": [1.76, 1.76, -1.4, 1.7, 3.9], "RPBE": [1.01, 1.01, 6.5, 8.3, 9.5], "log10_prefactor": 17.2}, {"step": "2 H* → H2*, with no saddle by assumption", "times": "7", "note": "Many starts of H2* fell apart as they relaxed on the learned potential PET-MAD, so the simulation lets it split and rejoin with no saddle, beside any path that has one. DFT didn't test that.", "reaction_energy_eV": {"rev-vdW-DF2": 0.81, "r²SCAN+rVV10": 0.94, "optB88-vdW": 0.78, "RPBE": 0.78}}, {"step": "H2* → H2(g)", "times": "7", "rev-vdW-DF2": [0.29, 0.29, 11.6, 12.0, 12.3], "r²SCAN+rVV10": [0.34, 0.34, 11.0, 11.6, 11.9], "optB88-vdW": [0.22, 0.22, 12.4, 12.7, 12.9], "RPBE": [0.02, 0.02, 13.0, 13.1, 13.1], "log10_prefactor": 14.6}, {"step": "Co* → Co(s)", "values": "as above"}]}, "by_thermodynamics": {"about": "Each reactant's most favourable overall reaction by itself or with the film, whatever its rate, among the calculated solids and this network's gases, by rev-vdW-DF2's free energy at 300 °C.", "Co(Me-amd)2": {"reaction": "Co(Me-amd)2(g) → Co(s) + 7/2 C(s) + 2 N2(g) + 9/2 CH4(g)", "electronic energy, and free energy at 200, 300 and 400 °C with each gas at 1 bar, in eV": {"rev-vdW-DF2": [-3.82, -7.5, -8.17, -8.82], "r²SCAN+rVV10": [-3.8, -7.48, -8.15, -8.8], "optB88-vdW": [-3.9, -7.58, -8.25, -8.9], "RPBE": [-4.54, -8.22, -8.89, -9.55]}, "agreement": "The functionals agree on the sign at 300 °C, where they differ by up to 0.74 eV, or 9% of its mean size."}, "Si2H6": {"reaction": "4 Co(s) + Si2H6(g) → 2 Co2Si(s) + 3 H2(g)", "electronic energy, and free energy at 200, 300 and 400 °C with each gas at 1 bar, in eV": {"rev-vdW-DF2": [-3.2, -4.14, -4.31, -4.49], "r²SCAN+rVV10": [-2.59, -3.53, -3.71, -3.88], "optB88-vdW": [-2.74, -3.68, -3.85, -4.03], "RPBE": [-2.51, -3.45, -3.62, -3.8]}, "agreement": "The functionals agree on the sign at 300 °C, where they differ by up to 0.69 eV, or 18% of its mean size."}}, "decomposition_in_the_gas": {"method": "Single points in Gaussian bases in our DFT code, on PBE0-D3(BJ) structures, for the single steps that a search with the learned potential OrbMol-v2 found likeliest. Saddles have transition-state theory's rates, and bonds that break without one a ceiling, from rejoining at every collision. The rates are for 10 Pa of the vapour in 100 Pa of N2, and are forward ones alone, so less is lost where the products rejoin. Surfaces, chains and routes of several steps aren't counted, and can be far faster. Against 5 measured rates of silanes' and aluminium alkyls' eliminations at high pressure, the rates were off by a mean factor of 18.1 in ωB97M-V, 19.8 in PBE0-D3(BJ) and 86.0 in r²SCAN-D4. As free-energy barriers, in ωB97M-V, 8 differences between them of over 0.2 eV (0.68 on average) were 29% off, and 100% had the right sign. So ωB97M-V missed our pass mark (tenfold, with differences under 50% off and 85% right in sign). No transition metal's rate was checked, nor the slowing at low pressure. These rates aren't in the simulation.", "Co(Me-amd)2": {"fastest_at_400_°C": "Co(Me-amd)2 → CoH(Me-amd) + CH3NC(CH3)NCH2", "log10 of a ceiling on the calculated channels' forward rate per second at 200, 300 and 400 °C": {"ωB97M-V": [-8.4, -3.3, 0.2], "PBE0-D3(BJ)": [-9.8, -4.4, -0.7], "r²SCAN-D4": [-8.3, -3.6, -0.1], "ωB97M(2)": [-9.2, -4.0, -0.3]}}, "Si2H6": {"fastest_at_400_°C": "Si2H6 → SiH4 + SiH2", "doubts": ["Some of these results are doubtful; see the notes after them."], "log10 of the calculated channels' forward rate per second at 200, 300 and 400 °C": {"ωB97M-V": [-7.6, -3.8, -1.2], "PBE0-D3(BJ)": [-9.8, -5.4, -2.5], "r²SCAN-D4": [-9.9, -5.5, -2.6], "ωB97M(2)": [-8.0, -4.1, -1.5], "CCSD(T)": [-8.0, -4.1, -1.5]}, "notes_on_the_results": {"doubts": ["This molecule is one of the check's. At 327 °C and high pressure, ωB97M-V's rate for single molecules is 25 times too fast."]}}}}, "simulated_growth": {"about": "Simulated every 25 °C. Growth is the metal's atoms a nm² in the last cycle, and counts from 0.15. It's unlimited, as in chemical vapour deposition, if it's over 30 or if a dose of the precursor by itself still deposits over a quarter as much after 200 to 1,900 s of it, on the shared steps, which lack any traps or routes that this cycle's add. That deposit may then still be changing, by tenfold or more. What one reactant deposits otherwise is named at about that share, and etching is a net loss of the metal. Such rates assume an endless supply of gas. Self-limited growth needn't be saturated, since the cycle may clear the residues that stop a reactant by itself. A window is where growth is self-limited, the metal's share of the deposit is within 9 at.% of the film's, the precursor doesn't go on depositing with its residues, and no foreign solid is named. One is named only if it's favoured at the end of every dose (in unlimited growth, of the precursor's), among the elements and the incomplete set of compounds, nearly all binary, that were calculated. The face also has to hold over one atom a nm² of each of its foreign elements, even if only in whole ligands, so a solid may be favoured within a window too. Of several, the one that gains most for each of its atoms is named, though another may be more stable. All four functionals put every checked deposition from a halide, a carbonyl or RuO4 too far uphill, by about half of its enthalpy's mean size, so a lack of growth, or etching, may be false even where they agree.", "doubt": "The precursor's carbon has no sink in the model's main runs, so any that stays shuts the face, and limits the growth by assumption. A lack of deposition by the precursor alone, or a window's upper end, is therefore no sign that it's stable. In the other limit, if its carbon can also become graphite with no barrier, which may be too easy, the precursor alone first goes on depositing at 250 °C in rev-vdW-DF2. Only bare C atoms and chains become graphite, so any other fragments can jam the face, and delay that by over 100 K. Each functional takes free Co(Me-amd)2 at its own lowest spin, with 1 unpaired electron in rev-vdW-DF2, but 3 in r²SCAN+rVV10. On the face they all began from rev-vdW-DF2's spin, so one that favours another may bind it too weakly, by up to several tenths of an eV. Near or below the simulated amounts of C*, DFT's layers rebuild the face or react, so their saturation is unsure, and a real face may go on reacting.", "rev-vdW-DF2": {"outcomes": {"50 to 75 °C": "no growth of Co, with solid CoSi favoured", "100 to 200 °C": "no growth of Co, with solid Si3N4 favoured", "225 to 400 °C": "no growth of Co, with solid C favoured", "425 to 650 °C": "no growth of Co, with solid SiC favoured"}, "°C": [100, 150, 200, 250, 300, 350, 400], "Co in a cycle": [0, 0, 0.0076, 0, 0, 0, 0], "Co from the precursor alone, with no sink for its carbon": [0, 0, 0, 0, 0, 0, 0], "Co from the precursor alone, if its residues can form solids, and its carbon graphite, with no barrier": [0, 0, 0, 0.4, 1.8, 12, 78], "C left in broken ligands by its first dose": [12, 12, 12, 11, 9.8, 14, 14], "at_400_°C_where_the_cycles_give_no_growth": {"left_on_each_nm2": {"Si*": 14, "C*": 14}, "most_limiting_step": "The face is still slowly filling with C, of which the doses remove less than they bring."}}, "r²SCAN+rVV10": {"outcomes": {"50 to 100 °C": "no growth of Co, with solid CoSi favoured", "125 to 250 °C": "no growth of Co, with solid Si3N4 favoured", "275 to 425 °C": "no growth of Co, with solid C favoured", "450 to 650 °C": "no growth of Co, with solid SiC favoured"}, "°C": [100, 150, 200, 250, 300, 350, 400], "Co in a cycle": [0.0054, 0, 0, 0, 0, 0, 0], "Co from the precursor alone, with no sink for its carbon": [0.0061, 0, 0, 0, 0, 0, 0], "Co from the precursor alone, if its residues can form solids, and its carbon graphite, with no barrier": [0.0061, 0, 0, 0.0067, 0.32, 2.2, 9.3], "C left in broken ligands by its first dose": [12, 12, 12, 12, 12, 8.2, 9.5], "at_400_°C_where_the_cycles_give_no_growth": {"left_on_each_nm2": {"Si*": 14, "C2*": 4.5, "C*": 0.78}, "most_limiting_step": "The face is still slowly filling with C, of which the doses remove less than they bring."}}, "optB88-vdW": {"outcomes": {"50 to 75 °C": "no growth of Co, with solid CoSi favoured", "100 to 225 °C": "no growth of Co, with solid Si3N4 favoured", "250 to 450 °C": "no growth of Co, with solid C favoured", "475 to 650 °C": "no growth of Co, with solid SiC favoured"}, "°C": [100, 150, 200, 250, 300, 350, 400], "Co in a cycle": [0, 0, 0, 0, 0, 0, 0], "Co from the precursor alone, with no sink for its carbon": [0, 0, 0, 0.02, 0, 0, 0], "Co from the precursor alone, if its residues can form solids, and its carbon graphite, with no barrier": [0, 0, 0, 0.052, 0.79, 2.6, 14], "C left in broken ligands by its first dose": [12, 12, 12, 12, 10, 11, 14], "at_400_°C_where_the_cycles_give_no_growth": {"left_on_each_nm2": {"Si*": 14, "C*": 14, "C2*": 0.1}, "most_limiting_step": "The face is still slowly filling with C, of which the doses remove less than they bring."}}, "RPBE": {"outcomes": {"50 to 650 °C": "no growth of Co, with solid CoSi favoured"}, "°C": [100, 150, 200, 250, 300, 350, 400], "Co in a cycle": [0, 0, 0, 0, 0, 0, 0], "Co from the precursor alone, with no sink for its carbon": [0, 0, 0, 0, 0, 0, 0], "Co from the precursor alone, if its residues can form solids, and its carbon graphite, with no barrier": [0, 0, 0, 0, 0, 0, 0], "C left in broken ligands by its first dose": [0, 0, 0, 0, 0, 0, 0], "at_400_°C_where_the_cycles_give_no_growth": {"left_on_each_nm2": {"Si*": 14}}}, "rev-vdW-DF2, if every adsorbate crowds every other": {"50 to 75 °C": "no growth of Co, with solid CoSi favoured", "100 to 200 °C": "no growth of Co, with solid Si3N4 favoured", "225 to 275 °C": "no growth of Co, with solid C favoured", "300 to 650 °C": "no growth of Co, with solid CoSi favoured"}}, "one_simulated_cycle": {"about": "Cycle 100 of rev-vdW-DF2's simulation at 400 °C, on each nm². Only the largest amounts are given.", "doses": [{"dose": "Co(Me-amd)2", "gases_given_off_less_taken_up": {}, "left_after_its_purge": {"Si*": 14, "C*": 14}}, {"dose": "Si2H6", "gases_given_off_less_taken_up": {}, "left_after_its_purge": {"Si*": 14, "C*": 14}}]}, "simulated_window_up_to_400_°C": {"rev-vdW-DF2": "none", "r²SCAN+rVV10": "none", "optB88-vdW": "none", "RPBE": "none", "agreement": "No functional has one.", "rev-vdW-DF2, if every adsorbate crowds every other": "none", "rev-vdW-DF2, if the steps whose tops weren't found have no barrier": "none"}}